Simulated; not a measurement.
{"formula": "MoSeS", "space_group": "R3m", "property": "self-trapping of a carrier as a small polaron", "of": {"carrier": "hole"}, "method": {"name": "r²SCAN+rVV10 supercell at one k-point, searched from several distortions in PBEsol, with the carrier's self-interaction avoided by taking its energy from an orbital of the distorted, neutral cell and its forces from a run with a twentieth of it", "program": "VASP 6.6.1, with our DFT code for the permittivities", "known_error": "In 34 cases in oxides and halides, of which only three were free holes, it agreed with measurement on whether a carrier traps itself."}, "notes": ["A starting distortion around a single atom was calculated for Mo, S and Se."], "caution": "The crystal's structure or ground state is in some doubt; see the notes after the results.", "structure": {"cell": {"a": 3.241, "c": 19.07}, "sites": [["Mo", "3a", 0, 0, 0], ["Se", "3a", 0, 0, 0.2447], ["S", "3a", 0, 0, 0.4131]], "relaxed_in": "r²SCAN+rVV10", "starting_structure": "a calculated one from the Open Quantum Materials Database"}, "values": {"trapping_energy_eV": 0.0}, "ground_state": {"method": "r²SCAN+rVV10", "program": "our DFT code", "energy_above_hull_meV_per_atom": 7, "magnetic_order": "none"}, "notes_on_the_results": {"notes": ["The supercell has 48 atoms, and its images lie 9.8 Å apart. In that cell, at one mean-value k-point, away from Γ, VASP relaxed six starting distortions with PBEsol, in which none bound the hole, and then the likeliest of them with r²SCAN+rVV10. In r²SCAN+rVV10, at that k-point, the undistorted cell's highest filled orbital is 73% on Mo, 18% on S and 10% on Se, counting only what lies within spheres about the atoms.", "No self-trapped hole was found. From the likeliest starting structure it spread too far to count as localised in both functionals, even when the forces that it exerts on the atoms were artificially increased. So the trapping energy is given as 0. A large polaron, wider than the cell, isn't ruled out.", "The remaining notes are on the crystal's structure and ground state.", "At its size, the gap in r²SCAN+rVV10 is typically 20 to 40% too narrow, by our tests, and can be under half the real one."]}, "run_times": {"this_property": ["Our DFT code, r²SCAN single point, 2 runs (3 atoms): 3 s (196 k-points) and 4 s (722 k-points) on 4 vCPUs (AMD EPYC).", "Our DFT code, r²SCAN single point with band energies, 2 runs (3 atoms, 196 k-points): 4 s (bands at 37 k-points) and 6 s (bands at 151 k-points) on 4 vCPUs (AMD EPYC).", "Our DFT code, r²SCAN DFPT Γ-point phonons, permittivity and Born charges with their ground state (3 atoms, 338 k-points, further k-points of its own for the field's response): 28 s on 4 vCPUs (AMD EPYC)."]}}